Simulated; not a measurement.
{"formula": "Ba3Nb5O15", "space_group": "P4/mbm", "property": "vacancy", "of": {"defect": "Nb vacancy", "site": ["Nb", "8j", 0.0772, 0.2132, 0.5], "charge": 0}, "method": {"name": "r²SCAN supercell, relaxed in a fixed cell", "program": "dft", "known_error": "In 25 pure metals the vacancy's energy was 0.3 eV from the measured one on average and up to 1.1 eV off; no alloy or metallic compound was checked, and of magnetic compounds only two oxides, whose O vacancies were 0.3 and 0.9 eV too high."}, "notes": ["It is in a supercell of 138 atoms that repeats every 12.0 Å.", "In the compound the chemical potential of Nb is at most its element's, and wherever it is lower, the vacancy costs less by as much.", "An element's sites are numbered in the order in which the structure lists them."], "caution": "The crystal's structure or ground state is in some doubt; see the notes after the results.", "structure": {"cell": {"a": 12.642, "c": 3.987}, "sites": [["Ba", "2a", 0, 0, 0], ["Ba", "4g", 0.1688, 0.6688, 0], ["Nb", "2c", 0, 0.5, 0.5], ["Nb", "8j", 0.0772, 0.2132, 0.5], ["O", "2d", 0, 0.5, 0], ["O", "4h", 0.2804, 0.7804, 0.5], ["O", "8i", 0.0779, 0.2087, 0], ["O", "8j", 0.0071, 0.6565, 0.5], ["O", "8j", 0.0686, 0.86, 0.5]], "relaxed_in": "r²SCAN", "starting_structure": "a calculated one from the Materials Project"}, "values": {"formation_energy_with_its_atom_put_in_its_element_eV": 4.99, "the_same_with_no_atom_moved_eV": 12.93, "element_as": "bcc Nb (space group Im-3m)", "change_of_net_moment_muB": 0.0}, "ground_state": {"method": "r²SCAN", "program": "dft", "energy_above_hull_meV_per_atom": 1, "magnetic_order": "none"}, "notes_on_the_results": {"notes": ["Of the sites that DFT relaxed, the cheapest is Nb2.", "Relaxing moves the nearest atoms: 6 O by 0.17 to 0.29 Å outwards. The distances that shorten by 0.4 Å or more, to under 3.6 Å, are 2 Ba–O from 3.24 to 2.67 Å, 1 Ba–O from 3.24 to 2.82 Å and 2 Ba–O from 3.38 to 2.92 Å.", "The final run's finer k-points raised the vacancy's energy by 0.11 eV, which is included. A learned potential (PET-OMat) gave DFT its first guesses. It finds the crystal itself ready to distort, which may be its own error, so it didn't look for other minima, and one may be lower. From the undistorted crystal, DFT reached the same energy. Also relaxed: Nb1, 0.98 eV higher (its largest move is Ba's 0.27 Å). That comparison is only on the relaxation's coarser k-points.", "The remaining notes are on the crystal's structure and ground state.", "The ground state's Fermi level lies about 0.5 eV above a gap of about 2.3 eV, with 2 electrons between them for every 46 atoms. A functional without exact exchange, or a high symmetry, can spread out a carrier that the real crystal traps."]}, "run_times": {"this_property": ["Choice of a supercell: 2 s on 16 vCPUs (AMD EPYC).", "The learned potential PET-OMat, relaxations of a supercell with a vacancy (137 atoms, 2 defect positions): 2.9 min on 16 vCPUs (AMD EPYC).", "r²SCAN relaxation in a fixed cell, 4 runs (3×3×3 k-mesh): from 2.8 min (137 atoms, 9 steps) to 8.4 min (137 atoms, 11 steps) on 16 vCPUs (AMD EPYC), summing to 27 min.", "r²SCAN single point, 12 runs: from 19 s (46 atoms, 81 k-points) to 11 min (137 atoms, 5×5×5 k-mesh) on 16 vCPUs (AMD EPYC), summing to 56 min.", "Together these used 23 vCPU-hours.", "Its runs, timed or not, include those on the perfect crystal, but not any shared ones behind its element's energy."]}}